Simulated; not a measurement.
{"formula": "V2Zn2Ga", "space_group": "Cmcm", "property": "magnetic ordering temperature, exchange couplings and magnons", "method": {"name": "r²SCAN linear response, with a classical Monte Carlo", "program": "The DFT code and UppASD 6.0.2"}, "notes": ["The spins are turned slightly, with all the electrons free to relax, and the energy is mapped on E = −Σ J e·e over pairs of unit vectors, so a positive J favours parallel spins.", "The Curie–Weiss temperature is much rougher than an ordering temperature, and can have the wrong sign where couplings compete.", "A coupling's neighbours are the number of such pairs that an atom of its first site has, on average.", "An element's sites are numbered as they come in the structure."], "caution": "Some of these results are doubtful; see the notes after them.", "values": {"neel_temperature_K": 570, "mean_field_temperature_K": 1020, "curie_weiss_temperature_K": -1620, "model_keeps_the_order": true, "magnon_bandwidth_meV": 491, "fastest_magnon_speed_km_per_s": 120, "slowest_magnon_speed_km_per_s": 98, "mean_spins_with_what_they_induce_μB": {"V1": 1.27, "V2": 1.2}, "chief_couplings": [{"pair": "V1–V2", "distance_Å": 2.53, "neighbours": 2, "spins": "opposed", "J_meV": -105.7}, {"pair": "V1–V2", "distance_Å": 3.15, "neighbours": 2, "spins": "parallel", "J_meV": -20.1}, {"pair": "V2–V2", "distance_Å": 2.69, "neighbours": 4, "spins": "opposed", "J_meV": -39.9}, {"pair": "V2–V2", "distance_Å": 3.25, "neighbours": 2, "spins": "parallel", "J_meV": -20.2}, {"pair": "V1–V1", "distance_Å": 3.25, "neighbours": 2, "spins": "parallel", "J_meV": -17.2}, {"pair": "V1–V1", "distance_Å": 4.2, "neighbours": 2, "spins": "parallel", "J_meV": 19.3}, {"pair": "V1–V1", "distance_Å": 5.31, "neighbours": 4, "spins": "parallel", "J_meV": -9.2}, {"pair": "V1–V1", "distance_Å": 7.79, "neighbours": 2, "spins": "opposed", "J_meV": -7.4}, {"pair": "V1–V1", "distance_Å": 7.79, "neighbours": 4, "spins": "opposed", "J_meV": 0.2}]}, "structure": {"cell": {"a": 4.196, "b": 20.728, "c": 3.254}, "sites": [["V", "4c", 0, 0.1466, 0.25], ["V", "4c", 0, 0.7597, 0.25], ["Zn", "4c", 0, 0.5548, 0.25], ["Zn", "4c", 0, 0.9533, 0.25], ["Ga", "4c", 0, 0.3399, 0.25]], "relaxed_in": "r²SCAN", "starting_structure": "a calculated one from the Alexandria database"}, "ground_state": {"method": "r²SCAN", "program": "dft", "energy_above_hull_meV_per_atom": 53, "magnetic_order": "antiferromagnetic"}, "notes_on_the_results": {"notes": ["The state that began with all its spins parallel has lost its moments, and lies 20 meV per spin above this order in r²SCAN, which is far less than parallel spins do in the model. So its spins don't follow the model, and none of these values can be relied on.", "In this calculation it is a metal.", "All of one atom's couplings add up to: V1 +182, V2 +321 meV. In such a sum each counts as positive where it favours this order. The model fades them out between 12 and 24 Å, and each sum is of the faded ones, though the chief couplings are given whole. In the model, parallel spins lie 337 meV per spin above this order, with the structure held.", "In the model this order is stable against every small turn, so no spiral, canting or other order lies lower.", "Pairs with the small moments of V2 carry 81% of the couplings. Such moments change their size as they turn, which the model leaves out, so the temperatures are rough. Couplings that oppose this order cancel 35% of those that favour it. The Monte Carlo's figure is sensitive to errors in that share.", "The magnons are from linear spin-wave theory without anisotropy. The higher magnons would be broadened by the electrons' spin flips.", "The response is on a k-mesh of 720 points, with a smearing of 0.1 eV.", "A metal's distant couplings converge slowly. In our test on 142 metals of up to 16 atoms, by the force theorem, a k-mesh 1.5 times as fine, with the couplings faded out by 36 Å, changed the mean-field temperature by a median 1%. It changed those stiffnesses and magnon speeds that we would give as values by a median 3%, and one in ten by over 14%, and it reversed the order's stability against small turns in 9 of the metals.", "The remaining notes are on the crystal's structure and ground state.", "Only some starts reach its moments, and DFT often gives such a metal moments that the real one lacks, so this one's may not be real."]}, "run_times": {"this_property": ["r²SCAN single point (10 atoms, 100 k-points, spin-polarised, light settings): 10 s on 4 vCPUs (AMD EPYC).", "r²SCAN single point with exchange couplings (10 atoms, 720 k-points, spin-polarised): 10 min on 16 vCPUs (Intel Xeon).", "UppASD, classical Heisenberg Monte Carlo temperature scan with the model's ground state and spin waves (4 spins and 3,250 couplings per cell, supercells of some thousands of spins): 6.4 min on 4 vCPUs (AMD EPYC).", "Together these used 3.1 vCPU-hours."]}}